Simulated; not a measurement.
{"material": "amorphous SiO₂/largely crystalline HfO₂ with an oxide layer of 50% In and 50% Sc", "family": "dipole layers between amorphous silica and largely crystalline hafnia", "design": {"dopant": "In", "codopant": "Sc", "share": 50}, "added_cations_1e14_per_cm2": {"In": 3.63, "Sc": 3.63}, "method": "Learned potentials made this structure. NEP89 quenched the two films, and PET-MAD relaxed them, and then, with every mass set to 25 u, melted the middle of the stack at 5000 K, held it at 3200 K for 4.5 ps, cooled it to 1400 K in 9 ps and then to 100 K, and relaxed it. r²SCAN at 500 eV (PAW, Γ point, dipole correction) then relaxed it for up to 12 steps, towards 0.12 eV/Å. Atoms tagged 0 stayed where the potentials put them, and those tagged 2 moved as one body. The undoped stacks' and crystalline oxides' values were calculated beforehand in the DFT code, with the same PAW files. A threshold shift is the vacuum step of a blank, which is the same stack with a layer of HfO₂, less this stack's.", "check_against_measurements": "This method missed its check: for six elements, differences between mean shifts were 0.32 V off, where 0.25 was allowed and predicting no change gives 0.44. That supports a large change's direction, and not its size. The other quantities are unchecked. No measured shift was compared for In. Measured with Sc alone, in other stacks: −0.05 V for a whole film of its oxide, with fixed charge taken out (Adachi et al., ECS Transactions 11(4), 157, 2007).", "limits": "There is no silicon channel, gate metal or fixed charge, and the layer was put at the interface by hand. The potentials have no explicit long-range electrostatics. PET-MAD's energies favour large dipoles more than r²SCAN's do, so it probably exaggerates differences between layers. The slab's free faces can set its gap. The melt's height is fixed by an assumed volume for each oxide, which the added thickness mostly repeats.", "note": "This is one small glass. Its step scatters from glass to glass by 0.6 to 1.2 V, depending on the layer, so only the mean of many is a prediction. A state's shares are as the DFT code divides it among the atoms, and another division would give other shares.", "zero_of_the_shifts": "The blank only adds HfO₂ to HfO₂, which should shift nothing, yet its vacuum step lies 0.26 ± 0.05 V from that of the stack with no layer, for an unknown cause. So the zero of these shifts is unsure by about that much, and those from the blank were mostly more negative than the measured ones. This layer's mean shift is negative from the blank and positive from the stack with no layer, so the calculation doesn't show which way it moves a threshold.", "threshold_shift_of_all_cells_V": {"mean": -0.08, "standard_error": 0.066, "cells": 127, "mean_from_the_stack_with_no_layer": 0.192}, "r2SCAN": {"vacuum_step_hafnia_less_silica_eV": -2.387, "slab_gap_eV": 3.391, "highest_filled_state_shares": {"Si": 0.03, "O": 0.95, "Hf": 0.0, "In": 0.01, "Sc": 0.0}, "lowest_empty_state_shares": {"Si": 0.02, "O": 0.51, "Hf": 0.09, "In": 0.35, "Sc": 0.03}, "threshold_shift_V": 0.907, "largest_force_left_eV_per_angstrom": 0.093, "dopants": {"In": {"effective_coordination_number": 4.64, "oxygen_bond_angstrom": 2.115, "share_of_its_oxygens_on_Si": 0.5, "share_of_its_oxygens_on_Hf": 0.62}, "Sc": {"effective_coordination_number": 5.52, "oxygen_bond_angstrom": 2.107, "share_of_its_oxygens_on_Si": 0.48, "share_of_its_oxygens_on_Hf": 0.71}}, "Si_O_Si_bridges": 39, "oxygens_on_one_Si": 18, "O_O_bonds": 0}, "structure_from_the_learned_potentials": {"cell_angstrom": [10.5, 10.5, 29.0], "elements": "Si O Si O O O O O O Si O O Si O O O Si O O O Si O O O Si O O O O O Si O Si Si Si Si Si Si O O O O O Si Si O O O Si O O Si O Si Si O O Si O Si O O O O Si O O O O O Si O O Hf O O O O O O O O Hf Hf O Hf O O Hf O O O O O O O O O Hf Hf Hf Hf Hf Hf Hf O Hf O O O O O Hf Hf Hf Hf O O O Hf O O O Hf O O O Hf O O O O O Hf Hf O O O O Hf O Hf O O O O O In Sc O O Sc In O In Sc Sc O O In O O O O", "tags": "00101001100001000111111100000101000011100011011011010110011001000110111021122122111211212121211222121211122111121121221122221122221212211212122111111111111111111111", "positions_angstrom": [[4.132, 8.754, 5.981], [2.688, 8.373, 5.28], [8.606, 3.472, 16.233], [7.721, 10.191, 6.343], [0.47, 8.334, 13.128], [3.812, 10.216, 6.589], [1.936, 1.716, 6.1], [4.227, 2.518, 10.304], [3.472, 9.854, 11.66], [5.612, 3.394, 6.693], [0.353, 2.418, 8.19], [10.269, 0.332, 6.696], [8.254, 7.881, 8.517], [9.396, 2.881, 10.346], [8.756, 3.938, 7.952], [3.432, 5.638, 8.4], [9.342, 2.672, 8.783], [1.986, 3.668, 9.879], [10.334, 10.348, 11.586], [6.661, 2.853, 10.867], [4.208, 8.579, 11.045], [6.603, 6.842, 12.462], [6.766, 1.882, 13.493], [1.577, 6.249, 10.138], [0.407, 1.832, 6.651], [3.043, 1.366, 8.369], [9.001, 9.326, 8.5], [4.945, 4.82, 6.27], [0.233, 7.231, 5.601], [2.867, 4.89, 12.113], [9.237, 6.753, 6.04], [3.547, 7.975, 9.684], [8.638, 3.799, 6.325], [2.546, 6.866, 9.024], [3.883, 5.871, 6.845], [1.753, 7.31, 6.127], [1.726, 4.852, 10.975], [6.91, 3.121, 12.445], [1.834, 1.297, 10.723], [9.83, 2.774, 5.824], [2.514, 5.866, 5.949], [5.71, 3.415, 8.298], [0.086, 2.276, 12.579], [3.028, 2.657, 16.214], [7.04, 8.724, 6.123], [5.268, 4.984, 10.554], [7.11, 4.134, 15.966], [8.46, 1.379, 8.305], [5.46, 3.501, 9.932], [8.405, 3.768, 12.59], [4.424, 7.41, 6.869], [9.758, 9.314, 12.736], [5.634, 8.903, 5.319], [7.176, 7.918, 11.369], [9.776, 3.455, 11.802], [9.16, 6.843, 7.662], [8.917, 5.226, 5.612], [2.742, 2.215, 9.755], [7.912, 7.37, 10.011], [3.354, 1.25, 6.801], [6.888, 8.104, 7.645], [0.253, 4.713, 11.672], [7.098, 3.296, 6.028], [4.581, 2.198, 6.289], [8.854, 0.055, 7.455], [1.449, 2.318, 16.11], [3.975, 1.483, 15.536], [1.863, 7.658, 7.746], [9.321, 10.278, 14.025], [3.858, 7.476, 12.232], [0.921, 0.981, 11.985], [8.114, 7.74, 5.377], [9.177, 1.451, 23.666], [6.702, 1.417, 18.355], [0.022, 4.901, 19.543], [6.368, 1.449, 23.716], [9.178, 4.954, 23.664], [3.097, 7.173, 17.748], [1.438, 3.2, 21.905], [3.933, 8.45, 23.667], [9.69, 4.664, 16.164], [3.261, 4.912, 19.961], [6.702, 8.332, 18.302], [10.472, 10.198, 23.293], [8.31, 8.399, 19.993], [9.433, 3.294, 19.643], [3.928, 1.456, 23.662], [7.95, 4.925, 19.975], [7.805, 1.451, 22.193], [1.212, 7.196, 15.874], [3.969, 6.699, 21.708], [5.843, 8.742, 10.884], [9.184, 8.452, 23.667], [3.04, 10.098, 17.83], [5.356, 8.492, 19.784], [3.925, 4.954, 23.668], [6.367, 4.949, 23.718], [3.963, 3.207, 21.707], [4.702, 5.638, 12.378], [5.222, 6.7, 23.293], [9.348, 6.537, 19.568], [2.556, 4.952, 22.191], [4.021, 3.006, 19.581], [1.538, 8.616, 17.53], [3.964, 6.803, 19.551], [6.688, 3.201, 21.904], [10.475, 6.7, 23.289], [10.443, 1.674, 19.141], [5.694, 3.331, 18.447], [2.809, 8.454, 20.081], [5.285, 1.332, 19.837], [9.214, 3.199, 21.71], [9.788, 6.63, 16.283], [4.796, 10.077, 16.022], [7.805, 4.951, 22.193], [4.099, 10.131, 19.592], [9.217, 10.199, 21.709], [1.118, 4.951, 23.714], [5.776, 8.167, 16.55], [9.349, 10.312, 19.575], [1.118, 1.449, 23.72], [6.374, 8.452, 23.719], [6.691, 10.2, 21.901], [5.217, 3.201, 23.291], [8.353, 3.115, 17.865], [8.478, 7.434, 15.154], [6.693, 6.702, 21.906], [5.225, 10.199, 23.291], [1.441, 10.201, 21.905], [3.968, 10.197, 21.71], [0.761, 10.204, 16.542], [9.218, 6.702, 21.707], [8.032, 1.518, 20.036], [2.56, 8.452, 22.193], [2.554, 1.451, 22.194], [8.007, 10.162, 18.102], [5.675, 6.334, 18.617], [1.444, 6.702, 21.899], [0.012, 7.36, 18.137], [10.468, 3.199, 23.293], [5.526, 10.225, 17.977], [7.809, 8.451, 22.194], [1.124, 8.449, 23.716], [0.62, 9.722, 19.037], [9.024, 2.123, 15.449], [5.771, 4.037, 13.195], [2.73, 1.365, 20.047], [0.328, 0.992, 14.971], [7.597, 0.615, 14.719], [8.326, 8.74, 12.192], [3.774, 3.996, 15.694], [1.528, 1.051, 18.098], [3.354, 6.718, 15.747], [3.075, 2.564, 17.858], [2.436, 9.021, 13.256], [5.568, 3.068, 15.081], [6.872, 4.907, 18.103], [8.151, 6.618, 17.857], [1.66, 0.546, 13.385], [6.532, 7.582, 14.559], [6.44, 1.416, 16.254], [4.851, 6.271, 14.473], [6.151, 9.726, 14.563], [3.356, 8.886, 15.172]]}, "structure_after_r2SCAN": {"cell_angstrom": [10.5, 10.5, 29.0], "elements": "Si O Si O O O O O O Si O O Si O O O Si O O O Si O O O Si O O O O O Si O Si Si Si Si Si Si O O O O O Si Si O O O Si O O Si O Si Si O O Si O Si O O O O Si O O O O O Si O O Hf O O O O O O O O Hf Hf O Hf O O Hf O O O O O O O O O Hf Hf Hf Hf Hf Hf Hf O Hf O O O O O Hf Hf Hf Hf O O O Hf O O O Hf O O O Hf O O O O O Hf Hf O O O O Hf O Hf O O O O O In Sc O O Sc In O In Sc Sc O O In O O O O", "tags": "00101001100001000111111100000101000011100011011011010110011001000110111021122122111211212121211222121211122111121121221122221122221212211212122111111111111111111111", "positions_angstrom": [[4.132, 8.754, 5.981], [2.688, 8.373, 5.28], [8.67, 3.071, 16.008], [7.721, 10.191, 6.343], [0.539, 8.088, 12.896], [3.812, 10.216, 6.589], [1.936, 1.716, 6.1], [4.247, 2.454, 10.323], [3.577, 9.74, 11.726], [5.612, 3.394, 6.693], [0.353, 2.418, 8.19], [10.269, 0.332, 6.696], [8.254, 7.881, 8.517], [9.431, 2.852, 10.341], [8.756, 3.938, 7.952], [3.432, 5.638, 8.4], [9.342, 2.672, 8.783], [1.99, 3.606, 9.908], [10.346, 10.205, 11.493], [6.723, 2.718, 10.762], [4.27, 8.482, 11.044], [6.666, 6.622, 12.344], [6.803, 1.614, 13.325], [1.599, 6.202, 10.15], [0.407, 1.832, 6.651], [3.043, 1.366, 8.369], [9.001, 9.326, 8.5], [4.945, 4.82, 6.27], [0.233, 7.231, 5.601], [2.876, 4.805, 12.118], [9.237, 6.753, 6.04], [3.545, 7.965, 9.686], [8.638, 3.799, 6.325], [2.546, 6.866, 9.024], [3.883, 5.871, 6.845], [1.753, 7.31, 6.127], [1.726, 4.802, 10.984], [6.958, 2.909, 12.345], [1.883, 1.178, 10.69], [9.83, 2.774, 5.824], [2.514, 5.866, 5.949], [5.71, 3.415, 8.298], [0.138, 2.121, 12.526], [3.074, 2.3, 16.027], [7.04, 8.724, 6.123], [5.329, 4.888, 10.5], [7.169, 3.719, 15.792], [8.46, 1.379, 8.305], [5.491, 3.402, 9.902], [8.429, 3.578, 12.6], [4.424, 7.41, 6.869], [9.824, 9.087, 12.588], [5.634, 8.903, 5.319], [7.201, 7.758, 11.304], [9.826, 3.34, 11.814], [9.16, 6.843, 7.662], [8.917, 5.226, 5.612], [2.759, 2.166, 9.766], [7.944, 7.249, 9.957], [3.354, 1.25, 6.801], [6.888, 8.104, 7.645], [0.277, 4.628, 11.737], [7.098, 3.296, 6.028], [4.581, 2.198, 6.289], [8.854, 0.055, 7.455], [1.496, 1.982, 15.987], [4.029, 1.134, 15.352], [1.863, 7.658, 7.746], [9.396, 9.94, 13.944], [3.947, 7.32, 12.185], [0.949, 0.817, 11.919], [8.114, 7.74, 5.377], [9.376, 0.949, 23.424], [6.85, 0.963, 18.145], [0.186, 4.424, 19.264], [6.567, 0.946, 23.474], [9.377, 4.451, 23.422], [3.198, 6.686, 17.523], [1.637, 2.698, 21.663], [4.133, 7.947, 23.425], [9.765, 4.241, 15.886], [3.424, 4.427, 19.747], [6.868, 7.875, 18.083], [10.672, 9.696, 23.051], [8.481, 7.916, 19.759], [9.596, 2.826, 19.397], [4.128, 0.954, 23.42], [8.129, 4.451, 19.746], [8.005, 0.948, 21.951], [1.309, 6.738, 15.594], [4.168, 6.197, 21.465], [5.896, 8.62, 10.854], [9.383, 7.949, 23.425], [3.217, 9.642, 17.601], [5.516, 8.007, 19.555], [4.124, 4.451, 23.426], [6.566, 4.447, 23.476], [4.162, 2.704, 21.465], [4.748, 5.454, 12.311], [5.422, 6.198, 23.051], [9.53, 6.067, 19.312], [2.756, 4.449, 21.949], [4.188, 2.531, 19.358], [1.69, 8.182, 17.226], [4.104, 6.324, 19.296], [6.888, 2.698, 21.662], [10.674, 6.198, 23.047], [10.593, 1.197, 18.914], [5.847, 2.872, 18.25], [2.977, 7.973, 19.848], [5.455, 0.867, 19.639], [9.414, 2.697, 21.468], [9.89, 6.202, 16.031], [4.858, 9.687, 15.877], [8.004, 4.448, 21.951], [4.269, 9.654, 19.372], [9.416, 9.696, 21.467], [1.318, 4.448, 23.472], [5.915, 7.794, 16.362], [9.521, 9.836, 19.324], [1.317, 0.947, 23.478], [6.574, 7.949, 23.477], [6.891, 9.697, 21.659], [5.417, 2.698, 23.049], [8.492, 2.678, 17.637], [8.594, 7.073, 14.963], [6.892, 6.199, 21.664], [5.424, 9.696, 23.049], [1.641, 9.698, 21.663], [4.167, 9.695, 21.468], [0.921, 9.809, 16.317], [9.417, 6.199, 21.465], [8.203, 1.032, 19.798], [2.76, 7.949, 21.951], [2.753, 0.948, 21.952], [8.175, 9.693, 17.859], [5.808, 5.877, 18.357], [1.643, 6.2, 21.657], [0.15, 6.935, 17.871], [10.668, 2.697, 23.051], [5.688, 9.786, 17.794], [8.009, 7.948, 21.952], [1.324, 7.946, 23.474], [0.8, 9.265, 18.782], [9.038, 1.724, 15.225], [5.776, 3.768, 13.079], [2.901, 0.868, 19.812], [0.354, 0.674, 14.866], [7.61, 0.241, 14.47], [8.35, 8.575, 12.116], [3.79, 3.662, 15.515], [1.695, 0.592, 17.902], [3.377, 6.173, 15.526], [3.211, 2.136, 17.655], [2.477, 8.779, 13.211], [5.608, 2.686, 14.896], [7.013, 4.454, 17.897], [8.298, 6.148, 17.631], [1.68, 0.312, 13.295], [6.64, 7.256, 14.413], [6.497, 0.994, 16.054], [4.979, 5.924, 14.365], [6.158, 9.366, 14.354], [3.382, 8.473, 15.117]]}, "run_times": ["melt and quench of 2 cells with the learned potential PET-MAD, 64 runs (164 atoms): 2,557 to 7,213 s each on 4 vCPUs (AMD EPYC, Intel Xeon).", "r²SCAN relaxation, 128 runs (164 atoms): 101 to 719 s each on 16 vCPUs (AMD EPYC, Intel Xeon).", "HSE06 single point, 4 runs (164 atoms): 594 to 761 s each on 16 vCPUs (AMD EPYC, Intel Xeon)."]}